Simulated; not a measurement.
{"formula": "BiAlAsO6", "space_group": "P-31c", "property": "Bader charges", "method": {"name": "r²SCAN, with Bader's analysis of the density", "program": "our DFT code", "known_error": "In our tests on over 100 crystals, our DFT code's and VASP's mean charges of an element differed by 0.01 e in the median, and by about 0.3 e at most, in perchlorates, where our DFT code's match a calculation with all the electrons."}, "notes": ["A Bader charge is not an oxidation state: in a salt it's usually smaller, and in an alloy it also counts how the atoms share the space.", "Our own script averages the atoms' charges, and gives any maximum of the density on a bond between two like atoms of a non-metal or metalloid to those atoms.", "Electrons between the atoms, as in an electride, count as an atom's unless the density has a maximum there.", "The values leave out spin–orbit coupling."], "caution": "The crystal's structure or ground state is in some doubt; see the notes after the results.", "structure": {"cell": {"a": 4.932, "c": 9.418}, "sites": [["Bi", "2b", 0, 0, 0], ["Al", "2c", "1/3", "2/3", 0.25], ["As", "2d", "2/3", "1/3", 0.25], ["O", "12i", 0.0086, 0.3755, 0.6428]], "relaxed_in": "r²SCAN", "starting_structure": "a calculated one from the Alexandria database"}, "values": {"mean_charges_e": {"Bi": 2.31, "Al": 2.59, "As": 2.9, "O": -1.3}, "mean_basin_volumes_Å3": {"Bi": 15.4, "Al": 3.1, "As": 5.8, "O": 12.5}}, "ground_state": {"method": "r²SCAN", "program": "our DFT code", "energy_above_hull_meV_per_atom": 74, "magnetic_order": "none"}, "notes_on_the_results": {"notes": ["The remaining notes are on the crystal's structure and ground state.", "By the formula's charges, its Bi has a partly filled s shell, so in the real crystal those ions may split into two valences and open a gap. In our tests BaBiO₃, SrBiO₃ and BiO₂ were metals with one Bi site, but had gaps in lower forms with two."]}, "run_times": {"this_property": ["Our DFT code, r²SCAN single point with Bader charges (18 atoms, 600 k-points): 11 s on 16 vCPUs (AMD EPYC)."]}}